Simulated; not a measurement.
{"formula": "V3Fe3C", "space_group": "Fd-3m", "property": "Bader charges", "method": {"name": "r²SCAN, with Bader's analysis of the density", "program": "our DFT code", "known_error": "In our tests on over 100 crystals, our DFT code's and VASP's mean charges of an element differed by 0.01 e in the median, and by about 0.3 e at most, in perchlorates, where our DFT code's match a calculation with all the electrons."}, "notes": ["A Bader charge is not an oxidation state: in a salt it's usually smaller, and in an alloy it also counts how the atoms share the space.", "Our own script averages the atoms' charges, and gives any maximum of the density on a bond between two like atoms of a non-metal or metalloid to those atoms.", "Electrons between the atoms, as in an electride, count as an atom's unless the density has a maximum there.", "The remaining notes are on the crystal's structure and ground state.", "r²SCAN puts the magnetic metals Cr, Fe and Co too low in energy beside many of their compounds, so one that has been made can seem unstable, most of all where that element is among its competing phases.", "r²SCAN can give a metal moments that are too large, or that the real one lacks, and can choose the wrong order."], "values": {"mean_charges_e": {"V": 1.1, "Fe": -0.46, "C": -1.91}, "mean_basin_volumes_Å3": {"V": 9.9, "Fe": 13.0, "C": 11.2}}, "structure": {"origin_choice": 2, "cell": {"a": 10.857}, "sites": [["V", "48f", 0.4357, 0.125, 0.125], ["Fe", "16c", 0, 0, 0], ["Fe", "32e", 0.2098, 0.2098, 0.2098], ["C", "16d", 0.5, 0.5, 0.5]], "relaxed_in": "r²SCAN", "starting_structure": "a calculated one from the Materials Project"}, "ground_state": {"method": "r²SCAN", "program": "our DFT code", "energy_above_hull_meV_per_atom": 98, "magnetic_order": "ferrimagnetic"}, "run_times": {"this_property": ["Our DFT code, r²SCAN single point with Bader charges (28 atoms, 7×7×7 k-mesh, spin-polarised): 67 s on 16 vCPUs (AMD EPYC)."]}}